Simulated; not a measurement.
{"material": "amorphous Ta₅₂Ti₂₈Nb₂₀ oxide", "family": "optical oxide films and glasses", "design": {"base": "Ta", "second": "Ti", "second_percent": 28, "third": "Nb", "third_percent": 20, "fourth": null, "fourth_percent": 0}, "nominal_atomic_percent": {"Nb": 5.95, "O": 70.24, "Ta": 15.48, "Ti": 8.33}, "method": "One cell of this glass, which learned potentials quenched from the melt and DFT then relaxed. One cell's values scatter about the glass's. Springs kept the hot anions from pairing. So fast a quench leaves more disorder than a real glass has, and the composition may really crystallise or unmix. VASP then calculated the cells in r²SCAN+rVV10 at one k-point, without spin. A cell counts as relaxed if no force is over 0.15 eV/Å. A learned potential proposes how the ions follow a strain or a field, and directions in which it slides are pinned. That can leave one cell's modulus a fifth too high. The moduli are Voigt's averages, an upper bound. Neighbours are counted within 1.32 times the cation's usual distance to its three nearest anions, and their means are over the cations. The mean bond length averages each kind of bond's median. The formation energy is from the elements' crystals and molecules, whose runs had their own cutoff and k-meshes, with no correction. The electrons' responses are plain r²SCAN's. The spectrum is of independent electrons on a finer mesh, with the empty bands raised by HSE06's shift. Tauc's line is fitted where α is 30,000 to 200,000 per cm, and no gap is given where it ends well below the cells' lowest transitions. The index is at 633 nm, from ε∞ in a finite field, with that spectrum's dispersion.", "check_against_measurements": {"summary": "Against measurements on dense films and bulk glasses of oxides and oxynitrides, this method's mean error, and its root-mean-square error in a change, were: density 1% low and 5% (45 cases); Young's modulus 18% low and 21% (29 cases); index 1% high and 3% (34 cases); dielectric constant κ 3% low and 37% (76 cases); Tauc gap 13% low and 23% (31 cases, and 1 with no value). Over amorphous materials of all sorts, they were 1% high and 2% for 50 bond lengths, and 1% high and 13% for 53 coordination numbers. No formation energy or thermal conductivity was compared.", "properties": {"density": {"bar": "met", "least_change_taken_as_resolved": "12%"}, "Young's modulus": {"bar": "missed, with an error in a change of 21% (23% among films), against a bar of 11% and 64% for predicting no change", "least_change_taken_as_resolved": "26%"}, "refractive index": {"bar": "missed, with an error in a change of 4.1% among films, against a bar of 3.5% and 19% for predicting no change", "least_change_taken_as_resolved": "7%"}, "dielectric constant κ": {"bar": "missed, with an error in a change of 37% (45% among films), against a bar of 15% and 90% for predicting no change", "least_change_taken_as_resolved": "57%"}, "Tauc gap": {"bar": "missed, with an error in a change of 23%, against a bar of 9% and 39% for predicting no change", "least_change_taken_as_resolved": "26%"}, "mean bond length": {"bar": "missed, with an error in a change of 2.7% among films, against a bar of 2% and 22% for predicting no change", "least_change_taken_as_resolved": "4%"}, "mean coordination number": {"bar": "missed, with an error in a change of 13% (15% among films), against a bar of 10% and 69% for predicting no change", "least_change_taken_as_resolved": "17%"}}}, "atoms_in_the_cell": {"Nb": 6, "O": 73, "Ta": 16, "Ti": 9}, "density_g_per_cm3": 5.907, "youngs_modulus_gpa": 88.553, "mean_coordination": 5.581, "mean_bond_length_angstrom": 1.952, "formation_energy_ev_per_atom": -3.051, "static_dielectric_constant": 21.341, "refractive_index": 2.178, "tauc_gap_ev": 4.249, "bulk_modulus_gpa": 74.159, "shear_modulus_gpa": 34.033, "electronic_dielectric_constant": 4.517, "hse06_gap_between_levels_at_gamma_ev": 4.12, "failures": [], "structure_from_the_learned_potential": {"cubic_cell_side_angstrom": 11.264, "positions_angstrom": {"Nb": [[7.059, 2.107, 2.574], [2.408, 10.132, 7.685], [9.436, 10.939, 4.406], [6.386, 9.17, 7.089], [9.825, 10.218, 8.231], [10.673, 0.911, 1.158]], "O": [[9.74, 11.158, 6.188], [11.077, 9.807, 3.941], [0.56, 7.84, 5.918], [4.076, 10.711, 1.167], [2.208, 9.886, 5.659], [7.129, 7.52, 5.969], [3.973, 3.843, 0.013], [8.933, 2.323, 1.408], [7.706, 2.722, 10.095], [2.0, 5.241, 10.086], [9.921, 0.912, 8.415], [0.676, 10.605, 7.777], [6.692, 0.243, 2.207], [1.094, 5.415, 7.538], [9.955, 5.547, 1.832], [7.393, 7.641, 10.569], [2.782, 3.006, 6.193], [1.827, 2.876, 8.749], [7.75, 5.326, 7.832], [8.477, 9.401, 4.334], [6.612, 11.158, 6.609], [4.977, 8.416, 0.607], [2.677, 9.378, 3.293], [3.775, 2.229, 2.505], [2.953, 10.163, 9.625], [6.334, 7.468, 8.403], [8.053, 1.053, 4.26], [10.514, 0.965, 3.225], [5.862, 2.287, 4.027], [0.814, 2.175, 1.716], [2.033, 4.4, 2.033], [9.013, 4.525, 5.345], [8.484, 6.651, 4.064], [5.104, 9.075, 3.036], [5.952, 4.927, 10.084], [5.042, 2.258, 6.343], [0.73, 6.415, 0.683], [11.017, 4.207, 3.557], [3.435, 6.648, 2.278], [2.225, 8.862, 0.703], [6.033, 9.328, 5.074], [2.037, 8.203, 8.07], [9.353, 10.663, 1.446], [10.293, 3.597, 8.122], [5.904, 6.57, 3.685], [5.715, 9.84, 8.809], [4.265, 7.113, 9.861], [10.907, 6.259, 9.358], [8.6, 5.237, 10.642], [10.327, 1.665, 10.754], [10.889, 4.143, 10.773], [7.747, 3.948, 2.982], [9.144, 10.189, 10.018], [1.983, 1.966, 4.168], [2.651, 1.36, 11.21], [4.998, 2.215, 9.235], [3.166, 0.643, 7.691], [7.935, 2.316, 6.708], [6.149, 2.557, 1.035], [10.699, 8.634, 8.592], [10.878, 2.254, 5.566], [4.204, 0.307, 4.63], [9.872, 6.83, 6.916], [3.522, 7.536, 4.878], [3.976, 4.346, 4.277], [0.653, 10.953, 0.506], [7.435, 8.712, 2.028], [8.26, 9.438, 7.551], [3.951, 4.48, 8.279], [4.352, 9.466, 6.749], [0.922, 7.035, 3.449], [6.722, 10.033, 11.163], [9.765, 7.939, 0.296]], "Ta": [[10.275, 6.182, 11.132], [0.478, 7.24, 7.71], [3.831, 5.291, 9.9], [2.741, 2.802, 1.175], [3.563, 2.476, 7.811], [5.716, 8.449, 10.051], [8.419, 6.096, 6.226], [8.529, 9.376, 0.365], [0.637, 4.291, 9.01], [1.186, 8.722, 4.406], [9.75, 2.153, 7.061], [4.088, 9.748, 4.789], [2.519, 10.679, 0.051], [7.012, 8.109, 3.844], [3.843, 2.495, 4.634], [0.638, 5.581, 2.351]], "Ti": [[0.333, 2.391, 3.856], [3.534, 8.38, 1.802], [5.947, 3.023, 10.481], [7.3, 5.995, 9.45], [6.651, 1.402, 5.764], [4.15, 6.186, 3.918], [5.794, 10.108, 1.548], [9.068, 4.937, 3.524], [9.213, 3.104, 11.028]]}}, "structure_relaxed_by_dft": {"cubic_cell_side_angstrom": 11.24, "positions_angstrom": {"Nb": [[7.064, 2.107, 2.56], [2.421, 10.106, 7.669], [9.416, 10.919, 4.388], [6.384, 9.176, 7.079], [9.82, 10.201, 8.223], [10.649, 0.898, 1.166]], "O": [[9.737, 11.139, 6.171], [11.039, 9.803, 3.895], [0.512, 7.892, 5.924], [4.032, 10.661, 1.195], [2.193, 9.885, 5.639], [7.09, 7.501, 5.951], [3.988, 3.824, 0.005], [8.919, 2.308, 1.392], [7.703, 2.723, 10.038], [2.009, 5.201, 10.081], [9.875, 0.913, 8.407], [0.679, 10.581, 7.802], [6.647, 0.246, 2.216], [1.092, 5.401, 7.506], [9.948, 5.53, 1.821], [7.392, 7.65, 10.559], [2.76, 2.981, 6.167], [1.826, 2.859, 8.729], [7.707, 5.289, 7.808], [8.44, 9.386, 4.333], [6.593, 11.146, 6.587], [4.976, 8.376, 0.624], [2.659, 9.372, 3.267], [3.791, 2.211, 2.491], [2.987, 10.123, 9.6], [6.342, 7.461, 8.394], [8.035, 1.062, 4.237], [10.481, 0.993, 3.224], [5.866, 2.311, 4.022], [0.819, 2.152, 1.713], [2.045, 4.366, 2.03], [9.007, 4.506, 5.333], [8.46, 6.638, 4.058], [5.085, 9.036, 3.041], [5.943, 4.909, 10.055], [5.037, 2.276, 6.328], [0.75, 6.399, 0.682], [11.004, 4.201, 3.55], [3.397, 6.615, 2.283], [2.217, 8.795, 0.662], [6.013, 9.326, 5.07], [2.048, 8.173, 8.051], [9.318, 10.645, 1.482], [10.259, 3.583, 8.124], [5.875, 6.54, 3.678], [5.706, 9.844, 8.787], [4.265, 7.102, 9.832], [10.9, 6.234, 9.34], [8.582, 5.249, 10.614], [10.33, 1.655, 10.723], [10.867, 4.143, 10.769], [7.74, 3.947, 2.971], [9.12, 10.177, 10.008], [1.991, 1.927, 4.142], [2.64, 1.337, 11.175], [4.996, 2.189, 9.209], [3.165, 0.641, 7.664], [7.911, 2.339, 6.694], [6.146, 2.548, 1.026], [10.677, 8.611, 8.62], [10.878, 2.25, 5.558], [4.205, 0.322, 4.623], [9.835, 6.81, 6.916], [3.478, 7.538, 4.872], [3.949, 4.34, 4.267], [0.643, 10.893, 0.529], [7.404, 8.698, 2.024], [8.252, 9.414, 7.522], [3.953, 4.475, 8.236], [4.329, 9.442, 6.738], [0.907, 7.023, 3.463], [6.688, 10.023, 11.141], [9.763, 7.943, 0.31]], "Ta": [[10.257, 6.181, 11.119], [0.471, 7.231, 7.704], [3.843, 5.277, 9.871], [2.749, 2.789, 1.158], [3.557, 2.479, 7.79], [5.706, 8.447, 10.038], [8.386, 6.076, 6.211], [8.502, 9.359, 0.373], [0.639, 4.29, 8.989], [1.171, 8.718, 4.392], [9.727, 2.15, 7.04], [4.067, 9.727, 4.773], [2.5, 10.636, 0.044], [6.975, 8.096, 3.844], [3.84, 2.473, 4.61], [0.663, 5.569, 2.351]], "Ti": [[0.346, 2.397, 3.854], [3.505, 8.349, 1.79], [5.951, 3.006, 10.44], [7.288, 5.986, 9.421], [6.641, 1.422, 5.744], [4.12, 6.171, 3.922], [5.764, 10.081, 1.558], [9.059, 4.938, 3.516], [9.215, 3.082, 10.977]]}}, "run_times": ["melt and quench on the learned potential PET-MAD-S 1.6 (with VASP's single points, to correct its pressure), 6 runs (101 to 104 atoms): 5,406 to 9,394 s each on 4 vCPUs (AMD EPYC, Intel Xeon).", "r²SCAN+rVV10 relaxation in VASP, 6 runs (101 to 104 atoms): 590 to 2,038 s each on 16 vCPUs (AMD EPYC).", "r²SCAN response to a field in VASP, 4 runs (101 to 104 atoms): 1,660 to 4,119 s each on 16 vCPUs (AMD EPYC, Intel Xeon).", "r²SCAN+rVV10 force constants in VASP, 4 runs (101 to 104 atoms): 730 to 1,019 s each on 16 vCPUs (AMD EPYC, Intel Xeon).", "r²SCAN+rVV10 elastic constants in VASP, 6 runs (101 to 104 atoms): 1,093 to 1,898 s each on 16 vCPUs (AMD EPYC, Intel Xeon).", "HSE06 levels in VASP, 4 runs (101 to 104 atoms): 360 to 467 s each on 16 vCPUs (AMD EPYC, Intel Xeon).", "r²SCAN optical spectrum in VASP, 4 runs (101 to 104 atoms): 734 to 1,361 s each on 16 vCPUs (AMD EPYC, Intel Xeon).", "r²SCAN response to a field in VASP (again, by damped steps, as the Born charges had missed their sum rule) (101 atoms): 5,111 s on 16 vCPUs (AMD EPYC)."]}